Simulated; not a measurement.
{"material": "Ir₂Si on AlAs(110)", "family": "metallic compounds on III–V and II–VI semiconductors", "design": {"semiconductor": "AlAs", "face": "(110)", "contact": "Ir2Si"}, "name": "Ir₂Si on AlAs(110)", "semiconductor": "AlAs", "semiconductor_face": "(110)", "contact": "Ir2Si", "contact_structure": "Co₂Si type", "contact_space_group": "Pnma", "spin": "none, so any magnetic order is left out", "terminating_element": null, "segregated_element": null, "method": "Periodic cells of alternating semiconductor and contact, each with two interfaces and its own orientation of the contact, which takes the strain. The learned potential PET-MAD chose each cell's endings and arrangement. Our DFT code then relaxed all but the semiconductor's middle in r²SCAN (PAW, 480 eV). A barrier joins r²SCAN's Fermi level to the bulk's HSE06 band edges through the electrostatic potential in that middle, with spin–orbit coupling in the valence edge. It and the interface energy are means of the cell's two interfaces. The interface energy is against the bulk semiconductor and the strained contact, whose strain energy is the learned potential's, at the chemical potentials given, which are in the middle of any range that is left free, and against the pure element for any added atoms. That with no reservoir has each cell at the potentials that favour it least, of those that the two crystals allow. A relaxation has settled once its forces are under 0.12 eV/Å and the next step promises under 0.03 eV, or once they are under 0.35 eV/Å and two steps have gained under 0.03 eV.", "check_against_measurements": {"summary": "This method failed its comparison with measurements on such contacts. Against 47 published barriers of cleanly laid contacts on III–V crystals, nearly all pure metals and two on an antimony-covered face, it was 0.30 eV off (root mean square), and 0.19 eV too low on average. The difference between two contacts on one crystal was 0.22 eV off, which is worse than the 0.17 eV of predicting none, though the difference between two semiconductors under one metal did beat that. These compounds, the ordered alloys and interface energies are unchecked. So these values are this method's, and aren't known to be a real contact's.", "properties": {}}, "notes": ["with one cell, the barrier is that of the arrangement found, and another search could give a different one", "arsenic's chemical potential is against its layers as r²SCAN relaxed them, which lie much further apart than in grey arsenic", "every interface is clean and at 0 K; the search lets the outer 3 to 4 Å of each crystal mix, which for a reactive metal can take up most or all of the contact, as that may be only 11 Å thick", "the search is short and can miss the lowest arrangement, and the barriers have no image lowering or band bending", "the k-mesh is shifted to leave out the zone's centre, so states at a band's very edge aren't sampled; a negative barrier means that the Fermi level lies in the band, and its size is rough", "VASP supplied the band edges' small steps from the k-mesh to the true extrema, and the spin–orbit shift"], "electron_barrier_eV": 1.05, "hole_barrier_eV": 0.94, "hse06_band_gap_eV": 1.99, "interface_energy_J_per_m2": 1.15, "interface_energy_with_no_reservoir_J_per_m2": 1.35, "values_are": "means over the cells", "cells_without_a_result": 0, "barrier_standard_error_eV": 0.14, "barrier_standard_error_is": "from the 0.14 eV by which such a contact's cells usually scatter", "chemical_potentials_against_the_elements_eV": {"Al": -0.63, "As": -0.63, "Ir": -0.37, "Si": -0.74}, "cells": [{"contact_face": "(100)", "contact_strains_percent": [4.7, -5.0], "area_angstrom2": 91.1, "formula": "Al54As51Ir59Si30", "electron_barrier_eV": 1.05, "hole_barrier_eV": 0.94, "interface_energy_J_per_m2": 1.15, "rough_electron_barriers_at_the_semiconductors_upper_and_lower_faces_from_the_field_in_its_middle_eV": [0.97, 1.13], "k_mesh": [4, 2, 1], "largest_force_eV_per_angstrom": 0.109, "relaxation_settled": true, "thickest_mixed_layer_angstrom": 0.4, "contact_atoms": 89, "contact_atoms_over_3.6_angstrom_from_the_semiconductors": 54, "structure_from_the_learned_potential": {"lattice_angstrom": [[8.028, 0.0, 0.0], [0.0, 11.353, 0.0], [1.811, -0.029, 39.545]], "species": ["Si", "Si", "Si", "Si", "Si", "Si", "Ir", "Ir", "Ir", "Ir", "Ir", "Ir", "Ir", "Ir", "Ir", "Si", "Si", "Si", "Ir", "Ir", "Ir", "Si", "Si", "Si", "Ir", "Ir", "Ir", "Al", "Al", "Al", "Al", "Al", "As", "As", "As", "Al", "As", "As", "As", "As", "Al", "Al", "Al", "Al", "Al", "As", "Al", "Al", "As", "As", "As", "Al", "As", "Al", "As", "Al", "As", "Al", "As", "Al", "As", "Al", "As", "Al", "As", "Al", "As", "Al", "As", "Al", "As", "Al", "As", "Al", "As", "Al", "As", "Al", "As", "Al", "As", "Al", "As", "Al", "As", "Al", "As", "Al", "As", "Al", "As", "Al", "As", "Al", "As", "Al", "As", "Al", "As", "Al", "As", "Al", "As", "Al", "As", "Al", "As", "As", "As", "As", "As", "Al", "Al", "Al", "Al", "Al", "Al", "Al", "As", "Al", "As", "As", "As", "As", "As", "As", "As", "Al", "Al", "Al", "Al", "Ir", "Ir", "Ir", "Al", "Ir", "Ir", "Ir", "Ir", "Ir", "Si", "Si", "Si", "Si", "Si", "Si", "Ir", "Ir", "Ir", "Ir", "Ir", "Ir", "Ir", "Ir", "Ir", "Ir", "Ir", "Ir", "Si", "Si", "Si", "Si", "Si", "Si", "Ir", "Ir", "Ir", "Ir", "Ir", "Ir", "Ir", "Ir", "Ir", "Ir", "Ir", "Ir", "Si", "Si", "Si", "Si", "Si", "Si", "Ir", "Ir", "Ir", "Ir", "Ir", "Ir", "Ir", "Ir", "Ir", "Ir", "Ir", "Ir"], "cartesian_positions_angstrom": [[7.357, 4.967, -16.66], [7.368, 8.722, -16.553], [7.378, 1.139, -16.549], [3.266, 10.611, -16.377], [3.347, 3.005, -16.379], [3.368, 6.871, -16.332], [0.714, 3.075, -16.124], [0.77, 6.838, -16.121], [0.738, 10.602, -16.01], [5.942, 6.847, -15.259], [5.967, 10.606, -15.12], [2.546, 4.93, -15.206], [6.059, 2.967, -15.094], [2.571, 1.129, -15.096], [2.541, 8.79, -14.946], [4.892, 4.887, -14.498], [4.797, 1.118, -14.283], [4.852, 8.755, -14.224], [7.931, 5.025, -14.167], [8.025, 1.149, -14.005], [7.79, 8.572, -13.998], [1.265, 3.182, -13.736], [1.381, 6.806, -13.717], [1.291, 10.494, -13.536], [3.775, 6.771, -13.458], [3.686, 3.05, -13.444], [3.78, 10.632, -12.994], [6.488, 10.815, -12.708], [6.306, 6.991, -12.687], [6.43, 2.405, -12.509], [2.241, 1.29, -12.343], [2.966, 8.514, -11.896], [4.303, 4.838, -11.91], [7.069, 4.67, -11.862], [0.16, 9.375, -11.603], [4.004, 11.195, -10.476], [5.961, 1.385, -10.186], [6.034, 7.314, -10.036], [1.978, 1.256, -9.954], [2.096, 7.155, -9.939], [7.95, 11.312, -9.962], [7.982, 5.862, -9.873], [4.118, 5.829, -9.675], [6.057, 2.755, -8.094], [2.007, 2.812, -8.052], [4.007, 10.025, -8.144], [5.971, 8.602, -7.983], [2.038, 8.584, -7.967], [0.012, 4.241, -8.037], [8.012, 9.919, -7.964], [4.052, 4.156, -7.955], [0.0, 0.0, -6.021], [6.021, 7.095, -6.021], [0.0, 5.676, -6.021], [6.021, 1.419, -6.021], [4.014, 0.0, -6.021], [2.007, 7.095, -6.021], [4.014, 5.676, -6.021], [2.007, 1.419, -6.021], [2.007, 2.838, -4.014], [0.0, 9.934, -4.014], [2.007, 8.514, -4.014], [0.0, 4.257, -4.014], [6.021, 2.838, -4.014], [4.014, 9.934, -4.014], [6.021, 8.514, -4.014], [4.014, 4.257, -4.014], [4.014, 5.676, -2.007], [2.007, 1.419, -2.007], [4.014, 0.0, -2.007], [2.007, 7.095, -2.007], [8.028, 5.676, -2.007], [6.021, 1.419, -2.007], [8.028, 0.0, -2.007], [6.021, 7.095, -2.007], [6.021, 8.514, 0.0], [4.014, 4.257, 0.0], [6.021, 2.838, 0.0], [4.014, 9.934, 0.0], [2.007, 8.514, 0.0], [0.0, 4.257, 0.0], [2.007, 2.838, 0.0], [0.0, 9.934, 0.0], [0.0, 0.0, 2.007], [6.021, 7.095, 2.007], [0.0, 5.676, 2.007], [6.021, 1.419, 2.007], [4.014, 0.0, 2.007], [2.007, 7.095, 2.007], [4.014, 5.676, 2.007], [2.007, 1.419, 2.007], [2.007, 2.838, 4.014], [0.0, 9.934, 4.014], [2.007, 8.514, 4.014], [0.0, 4.257, 4.014], [6.021, 2.838, 4.014], [4.014, 9.934, 4.014], [6.021, 8.514, 4.014], [4.014, 4.257, 4.014], [4.014, 5.676, 6.021], [2.007, 1.419, 6.021], [4.014, 0.0, 6.021], [2.007, 7.095, 6.021], [0.0, 5.676, 6.021], [6.021, 1.419, 6.021], [0.0, 0.0, 6.021], [6.021, 7.095, 6.021], [8.02, 4.201, 7.966], [4.034, 4.209, 7.978], [3.992, 9.92, 8.005], [8.019, 9.97, 8.089], [2.021, 2.838, 8.025], [6.012, 8.551, 8.018], [1.969, 8.54, 8.029], [6.034, 2.774, 8.071], [7.971, 5.775, 9.787], [3.922, 5.726, 9.868], [4.06, 11.404, 9.924], [5.941, 7.117, 9.996], [0.149, 11.356, 10.14], [1.945, 7.157, 10.056], [2.086, 1.518, 10.087], [6.1, 1.376, 10.13], [3.911, 4.415, 11.924], [8.018, 4.706, 11.994], [3.746, 10.458, 12.162], [1.209, 10.366, 12.346], [5.494, 2.238, 12.418], [5.728, 7.396, 12.465], [2.095, 2.094, 12.545], [1.881, 7.247, 12.579], [1.907, 4.448, 13.434], [7.669, 2.875, 13.566], [3.835, 6.222, 13.67], [5.809, 4.786, 13.742], [7.748, 6.461, 13.722], [4.065, 0.842, 13.876], [4.325, 8.887, 13.872], [1.104, 0.492, 14.245], [1.076, 8.924, 14.357], [6.765, 8.751, 14.692], [3.342, 2.947, 14.715], [6.827, 0.971, 14.799], [7.842, 4.596, 15.245], [2.794, 10.578, 15.418], [2.439, 6.955, 15.428], [5.562, 2.97, 15.438], [5.59, 6.858, 15.536], [5.562, 10.566, 15.62], [1.32, 2.868, 15.851], [0.246, 6.93, 16.333], [3.525, 4.918, 16.274], [0.203, 10.531, 16.439], [3.677, 8.657, 16.514], [3.675, 1.198, 16.538], [6.463, 8.722, 17.514], [6.58, 1.105, 17.389], [6.675, 4.907, 17.294], [1.239, 8.721, 17.53], [1.067, 1.161, 17.512], [1.114, 4.821, 17.505], [5.1, 6.756, 17.832], [5.123, 10.639, 17.985], [5.152, 3.03, 17.789], [2.48, 6.732, 18.1], [2.561, 10.629, 18.095], [2.588, 3.05, 18.238], [7.684, 6.814, 19.018], [7.649, 10.577, 19.092], [7.751, 3.005, 18.988], [4.279, 8.662, 19.189], [4.363, 1.176, 19.187], [4.404, 4.897, 19.072], [1.511, 8.703, 19.941], [1.476, 1.094, 19.929], [1.432, 4.931, 19.974], [6.809, 8.682, 20.192], [6.899, 1.145, 20.228], [6.854, 4.894, 20.112], [2.86, 6.819, 20.557], [2.863, 10.578, 20.563], [2.77, 3.011, 20.636], [5.477, 6.777, 20.814], [5.441, 10.607, 20.813], [5.507, 3.022, 20.814], [0.396, 6.853, 21.623], [0.452, 10.574, 21.675], [0.399, 2.982, 21.627], [3.674, 8.709, 21.842], [3.612, 1.12, 21.81], [3.633, 4.913, 21.721], [6.562, 8.736, 22.679], [6.638, 1.096, 22.698], [6.644, 4.888, 22.623]]}, "structure_relaxed_in_r2scan": {"lattice_angstrom": [[8.028, 0.0, 0.0], [0.0, 11.353, 0.0], [1.828, -0.011, 39.56]], "species": ["Si", "Si", "Si", "Si", "Si", "Si", "Ir", "Ir", "Ir", "Ir", "Ir", "Ir", "Ir", "Ir", "Ir", "Si", "Si", "Si", "Ir", "Ir", "Ir", "Si", "Si", "Si", "Ir", "Ir", "Ir", "Al", "Al", "Al", "Al", "Al", "As", "As", "As", "Al", "As", "As", "As", "As", "Al", "Al", "Al", "Al", "Al", "As", "Al", "Al", "As", "As", "As", "Al", "As", "Al", "As", "Al", "As", "Al", "As", "Al", "As", "Al", "As", "Al", "As", "Al", "As", "Al", "As", "Al", "As", "Al", "As", "Al", "As", "Al", "As", "Al", "As", "Al", "As", "Al", "As", "Al", "As", "Al", "As", "Al", "As", "Al", "As", "Al", "As", "Al", "As", "Al", "As", "Al", "As", "Al", "As", "Al", "As", "Al", "As", "Al", "As", "As", "As", "As", "As", "Al", "Al", "Al", "Al", "Al", "Al", "Al", "As", "Al", "As", "As", "As", "As", "As", "As", "As", "Al", "Al", "Al", "Al", "Ir", "Ir", "Ir", "Al", "Ir", "Ir", "Ir", "Ir", "Ir", "Si", "Si", "Si", "Si", "Si", "Si", "Ir", "Ir", "Ir", "Ir", "Ir", "Ir", "Ir", "Ir", "Ir", "Ir", "Ir", "Ir", "Si", "Si", "Si", "Si", "Si", "Si", "Ir", "Ir", "Ir", "Ir", "Ir", "Ir", "Ir", "Ir", "Ir", "Ir", "Ir", "Ir", "Si", "Si", "Si", "Si", "Si", "Si", "Ir", "Ir", "Ir", "Ir", "Ir", "Ir", "Ir", "Ir", "Ir", "Ir", "Ir", "Ir"], "cartesian_positions_angstrom": [[7.345, 4.961, -16.648], [7.334, 8.712, -16.551], [7.35, 1.124, -16.524], [3.251, 10.605, -16.436], [3.234, 2.988, -16.431], [3.368, 6.864, -16.336], [0.691, 3.052, -16.133], [0.753, 6.853, -16.126], [0.726, 10.584, -16.001], [5.896, 6.816, -15.31], [5.935, 10.604, -15.18], [2.532, 4.922, -15.208], [6.06, 2.971, -15.124], [2.59, 1.105, -15.088], [2.577, 8.797, -14.982], [4.848, 4.869, -14.522], [4.825, 1.128, -14.311], [4.89, 8.729, -14.2], [7.948, 5.011, -14.181], [8.021, 1.116, -13.958], [7.641, 8.554, -13.99], [1.277, 3.158, -13.773], [1.342, 6.848, -13.757], [1.286, 10.438, -13.548], [3.744, 6.769, -13.457], [3.706, 3.032, -13.43], [3.795, 10.655, -12.999], [6.464, 10.756, -12.742], [6.251, 6.916, -12.683], [6.449, 2.372, -12.457], [2.181, 1.278, -12.375], [3.042, 8.522, -11.896], [4.268, 4.844, -11.904], [7.117, 4.635, -11.871], [0.171, 9.338, -11.599], [4.008, 11.223, -10.491], [5.976, 1.37, -10.161], [6.062, 7.304, -10.04], [1.978, 1.267, -9.976], [2.119, 7.168, -9.949], [7.964, 11.286, -9.978], [8.008, 5.845, -9.893], [4.139, 5.833, -9.674], [6.064, 2.768, -8.089], [2.01, 2.808, -8.057], [4.016, 10.034, -8.151], [5.979, 8.602, -7.98], [2.051, 8.583, -7.968], [0.024, 4.249, -8.035], [8.02, 9.918, -7.964], [4.052, 4.162, -7.954], [0.0, 0.0, -6.021], [6.021, 7.095, -6.021], [0.0, 5.676, -6.021], [6.021, 1.419, -6.021], [4.014, 0.0, -6.021], [2.007, 7.095, -6.021], [4.014, 5.676, -6.021], [2.007, 1.419, -6.021], [2.007, 2.838, -4.014], [0.0, 9.934, -4.014], [2.007, 8.514, -4.014], [0.0, 4.257, -4.014], [6.021, 2.838, -4.014], [4.014, 9.934, -4.014], [6.021, 8.514, -4.014], [4.014, 4.257, -4.014], [4.014, 5.676, -2.007], [2.007, 1.419, -2.007], [4.014, 0.0, -2.007], [2.007, 7.095, -2.007], [8.028, 5.676, -2.007], [6.021, 1.419, -2.007], [8.028, 0.0, -2.007], [6.021, 7.095, -2.007], [6.021, 8.514, 0.0], [4.014, 4.257, 0.0], [6.021, 2.838, 0.0], [4.014, 9.934, 0.0], [2.007, 8.514, 0.0], [0.0, 4.257, 0.0], [2.007, 2.838, 0.0], [0.0, 9.934, 0.0], [0.0, 0.0, 2.007], [6.021, 7.095, 2.007], [0.0, 5.676, 2.007], [6.021, 1.419, 2.007], [4.014, 0.0, 2.007], [2.007, 7.095, 2.007], [4.014, 5.676, 2.007], [2.007, 1.419, 2.007], [2.007, 2.838, 4.014], [0.0, 9.934, 4.014], [2.007, 8.514, 4.014], [0.0, 4.257, 4.014], [6.021, 2.838, 4.014], [4.014, 9.934, 4.014], [6.021, 8.514, 4.014], [4.014, 4.257, 4.014], [4.014, 5.676, 6.021], [2.007, 1.419, 6.021], [4.014, 0.0, 6.021], [2.007, 7.095, 6.021], [0.0, 5.676, 6.021], [6.021, 1.419, 6.021], [0.0, 0.0, 6.021], [6.021, 7.095, 6.021], [8.02, 4.215, 7.972], [4.036, 4.214, 7.972], [3.992, 9.909, 7.992], [8.025, 9.948, 8.068], [2.022, 2.844, 8.034], [6.007, 8.54, 8.031], [1.982, 8.517, 8.049], [6.035, 2.78, 8.07], [7.957, 5.797, 9.797], [3.944, 5.725, 9.868], [4.067, 11.371, 9.927], [5.934, 7.15, 10.04], [0.153, 11.366, 10.084], [1.96, 7.147, 10.09], [2.104, 1.494, 10.077], [6.101, 1.361, 10.108], [3.958, 4.36, 11.891], [8.006, 4.681, 11.973], [3.721, 10.419, 12.191], [1.164, 10.377, 12.31], [5.498, 2.238, 12.372], [5.678, 7.366, 12.538], [2.168, 2.005, 12.553], [1.914, 7.284, 12.627], [1.915, 4.346, 13.342], [7.658, 2.839, 13.562], [3.784, 6.086, 13.735], [5.841, 4.785, 13.712], [7.761, 6.459, 13.691], [4.085, 0.854, 13.872], [4.223, 8.809, 13.909], [0.967, 0.495, 14.192], [1.014, 8.971, 14.303], [6.727, 8.701, 14.671], [3.38, 2.978, 14.738], [6.652, 0.93, 14.612], [7.853, 4.606, 15.222], [2.68, 10.582, 15.421], [2.497, 7.044, 15.446], [5.587, 2.967, 15.422], [5.582, 6.825, 15.563], [5.548, 10.517, 15.624], [1.396, 2.992, 15.876], [0.271, 6.94, 16.314], [3.591, 4.896, 16.356], [0.199, 10.565, 16.445], [3.692, 8.698, 16.573], [3.7, 1.178, 16.538], [6.504, 8.722, 17.531], [6.513, 1.103, 17.398], [6.668, 4.892, 17.276], [1.214, 8.728, 17.552], [1.06, 1.196, 17.486], [1.11, 4.846, 17.522], [5.14, 6.767, 17.871], [5.111, 10.619, 17.994], [5.135, 3.05, 17.775], [2.488, 6.738, 18.099], [2.546, 10.638, 18.096], [2.598, 3.036, 18.27], [7.683, 6.803, 19.009], [7.659, 10.605, 19.086], [7.731, 2.992, 18.984], [4.306, 8.663, 19.211], [4.346, 1.176, 19.182], [4.418, 4.907, 19.092], [1.489, 8.707, 19.942], [1.47, 1.116, 19.918], [1.424, 4.93, 19.962], [6.833, 8.688, 20.187], [6.894, 1.159, 20.241], [6.866, 4.89, 20.145], [2.864, 6.832, 20.55], [2.864, 10.581, 20.545], [2.8, 3.017, 20.657], [5.476, 6.787, 20.837], [5.449, 10.618, 20.789], [5.475, 3.023, 20.816], [0.408, 6.841, 21.615], [0.464, 10.598, 21.672], [0.41, 2.994, 21.624], [3.674, 8.725, 21.865], [3.601, 1.105, 21.83], [3.611, 4.938, 21.737], [6.597, 8.751, 22.647], [6.634, 1.123, 22.701], [6.638, 4.863, 22.628]]}}], "notes_on_the_results": {"notes": ["the search could add or remove atoms at the chemical potentials given, as if from a reservoir, and the interface energy includes what that gained; had the two crystals been their only source, with pure elements left over, the same cells would give 1.35 J/m², or less if those elements reacted in turn"]}, "run_times": ["structure search with the learned potential PET-MAD (194 atoms): 1,421 s on 16 vCPUs (AMD EPYC).", "r²SCAN relaxation in our DFT code (194 atoms): 436 s on 16 vCPUs (AMD EPYC).", "r²SCAN single point in our DFT code (194 atoms): 1,388 s on 16 vCPUs (Intel Xeon)."]}